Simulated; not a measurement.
{"formula": "Pt12In3Ga", "space_group": "P4/mmm", "property": "orbital make-up of the electronic states", "method": {"name": "r²SCAN, with Löwdin's projections of the states", "program": "our DFT code", "known_error": "In our tests on 61 crystals, our DFT code and VASP agreed within 0.05 eV on a centre and 1 point on a share nine times in ten, but another choice of orbitals often changes a share by 10 to 60% of itself, and typically moves a centre by 0.1 eV, or by 0.3 for an early metal's d and 0.7 for a metal's p."}, "notes": ["Our DFT code projects the states on free atoms' orbitals, made orthogonal by Löwdin's method, and our own script averages over energy, so counts and shares are approximate.", "A shell's centre is the mean energy of the middle 80% of its filled states, over all its element's atoms, and its marks are the means around their 10% and 90% points. Its count includes its share of the bonds, so a formally empty shell has one too.", "Energies are from the Fermi level, and states are counted down to −12 eV, or −17 for In 5s, In 5p, Ga 4s and Ga 4p. A shell may have gaps between its marks, so its centre is a mean and needn't be a level. Weight in a distant band can pull a mark far out, and the centre too.", "Densities of states are of both spins, and are converged to about 5%, except beside narrow peaks and in dips. Those at the Fermi level are averaged over about 0.1 eV, so beside a steep edge they take in its tail.", "The rest of the states lies in shells that aren't named, such as most elements' outer s, or in no orbital, as between the atoms. Most metals' empty p shells aren't projected on, so their neighbours' counts and shares take in part of that weight.", "These states are calculated without spin–orbit coupling, which would split In 5p and Pt 5d."], "values": {"filled_shells": {"Pt 5d": {"electrons_per_atom": 9.0, "centre_eV": -3.19, "lower_mark_eV": -5.6, "upper_mark_eV": -1.0}, "In 5s": {"electrons_per_atom": 1.1, "centre_eV": -6.38, "lower_mark_eV": -9.1, "upper_mark_eV": -0.5}, "In 5p": {"electrons_per_atom": 2.0, "centre_eV": -4.73, "lower_mark_eV": -7.7, "upper_mark_eV": -1.6}, "Ga 4s": {"electrons_per_atom": 1.3, "centre_eV": -6.75, "lower_mark_eV": -9.7, "upper_mark_eV": -0.6}, "Ga 4p": {"electrons_per_atom": 2.1, "centre_eV": -4.94, "lower_mark_eV": -7.7, "upper_mark_eV": -1.7}}, "states_at_the_fermi_level_per_eV_per_atom": 0.76, "mean_states_per_eV_per_atom_in_ranges_from_the_fermi_level": {"−1.5 to 0 eV": 0.94, "−0.3 to 0 eV": 0.77, "0 to 0.3 eV": 0.59, "0 to 1.5 eV": 0.25}, "shares_at_the_fermi_level_percent": {"Pt 5d": 86, "In 5s": 4, "In 5p": 3, "Ga 4p": 1, "Ga 4s": 1, "the rest": 6}, "states_at_the_fermi_level_per_eV_per_atom_of_its_element": {"Pt 5d": 0.87, "In 5s": 0.17, "In 5p": 0.11, "Ga 4s": 0.11, "Ga 4p": 0.12}}, "structure": {"cell": {"a": 3.99, "c": 15.942}, "sites": [["Pt", "1a", 0, 0, 0], ["Pt", "1b", 0, 0, 0.5], ["Pt", "2g", 0, 0, 0.2543], ["Pt", "4i", 0, 0.5, 0.1269], ["Pt", "4i", 0, 0.5, 0.3818], ["In", "1c", 0.5, 0.5, 0], ["In", "2h", 0.5, 0.5, 0.2536], ["Ga", "1d", 0.5, 0.5, 0.5]], "relaxed_in": "r²SCAN", "starting_structure": "a calculated one from the Alexandria database"}, "ground_state": {"method": "r²SCAN", "program": "our DFT code", "energy_above_hull_meV_per_atom": 8, "magnetic_order": "none"}, "notes_on_the_results": {"notes": ["Within 1.5 eV of the Fermi level the density of states, per eV and atom and averaged over about 0.1 eV, is highest (1.59) at the lower end of that range. Within 1.5 eV of the Fermi level it is lowest (0.059) at +0.75 eV."]}, "run_times": {"this_property": ["Our DFT code, r²SCAN single point with density of states (16 atoms, 243 k-points, 1,445-point k-mesh for the density of states): 55 s on 16 vCPUs (Intel Xeon)."]}}